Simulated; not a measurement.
{"formula": "Ag2SnSe3", "space_group": "Imm2", "property": "point defect", "of": {"defect": "Sr on Ag's site"}, "method": {"name": "HSE06 supercell at one k-point, with the atoms held where r²SCAN+rVV10 left them after a search in PBEsol, and corrected for its size", "program": "VASP 6.6.1, with our DFT code for the band gap and the permittivities, and pydefect 0.10.1 for the correction", "known_error": "Twenty donors' levels were 0.13 eV from measured ones on average, but the eight deeper than 0.1 eV were 0.3 off and the worst 1.2; those tests had no host whose gap r²SCAN closes."}, "notes": ["Charges from +1 to −1 were calculated, in a supercell of 48 atoms whose images lie 10.4 Å apart. There, at one mean-value k-point, away from Γ, VASP relaxed ten defect structures with PBEsol, and then, with r²SCAN+rVV10, the best at each charge that the defect held. A relaxation stops, often at its first step in the second functional, once it is predicted to gain under 4 meV more in the first or 8 meV in the second, and that gain is counted. One that runs out of steps may have up to 50 meV left. The size correction (after Kumagai and Oba) uses a static permittivity of 10.0 to 13.0 by axis, from our DFT code's perturbation theory with r²SCAN. That functional gives this crystal next to no gap, so the permittivity is a rough one, from a coarse k-mesh that avoids the points of high symmetry, and with the response to a field in HSE06.", "The values leave out spin–orbit coupling.", "The remaining notes are on the crystal's structure and ground state.", "r²SCAN+rVV10 puts Cu's and Ag's filled d levels too high, so such a compound's gap is typically 0.6 to 1.1 eV too narrow, and can close."], "caution": "Some of these results are doubtful; see the notes after them.", "values": {"host_band_gap_eV": 0.11, "stable_charges": [1, 0], "transition_levels": [{"charges": "+1/0", "above_valence_band_eV": 0.05, "below_conduction_band_eV": 0.06, "kind": "shallow donor"}]}, "structure": {"cell": {"a": 4.216, "b": 12.638, "c": 6.156}, "sites": [["Ag", "4d", 0, 0.3357, 0], ["Sn", "2a", 0, 0, 0.0338], ["Se", "2b", 0, 0.5, 0.2707], ["Se", "4d", 0, 0.1679, 0.2512]], "relaxed_in": "r²SCAN+rVV10", "starting_structure": "a calculated one from the Open Quantum Materials Database"}, "ground_state": {"method": "r²SCAN+rVV10", "program": "our DFT code", "energy_above_hull_meV_per_atom": 34, "magnetic_order": "none"}, "notes_on_the_results": {"notes": ["VASP then ran HSE06 on two of the defect's structures and on the perfect cell, with the atoms held. Those are the states that were stable in r²SCAN or might become so, and the hybrid hasn't tested any other charge. The valence-band top is the perfect cell's highest level, moved by r²SCAN's step from its k-point to the true top, and the gap of 0.1 eV is HSE06's by our DFT code.", "As the Fermi level rises through the gap, the defect's charge goes from +1 to 0. (+1/0) is shallow: no deeper state of its electron was found, and a hydrogen-like model with a calculated band mass of 0.54 free-electron masses binds it by roughly 0.06 eV. No negative state was found to be stable in the gap.", "Counting from the valence-band top, the study from r²SCAN+rVV10's energies, in the same gap, has (+1/0) shallow, about 0.06 eV from the conduction-band bottom by a hydrogen-like model.", "At a charge of +1, it has 4 Se at 2.93 to 2.99 Å, where Ag had 4 Se at 2.61 to 2.66 Å.", "With so narrow a gap in r²SCAN the bands are far from parabolic, so the band mass is rough, and so is a shallow level's depth. Only the nearest neighbours are listed, so longer bonds may be left out.", "A shallow level's depth isn't the hybrid's own, since the model takes its mass and permittivity from the study in r²SCAN. The level (+1/0) lies so near the valence-band top that the charge +1 may not be stable.", "In r²SCAN+rVV10 the crystal's bands meet or nearly do, so its step to the valence-band top is rough.", "The remaining notes are on the crystal's structure and ground state.", "Another structure of this formula, one built by analogy in space group Cc, lies 16 meV per atom below the crystal."]}, "run_times": {"this_property": ["Our DFT code, r²SCAN single point, 2 runs (6 atoms): 8 s (72 k-points) and 24 s (540 k-points) on 4 vCPUs (AMD EPYC).", "Our DFT code, r²SCAN single point with band energies, 2 runs (6 atoms, 320 k-points): 13 s (bands at 210 k-points) and 27 s (bands at 711 k-points) on 16 vCPUs (AMD EPYC).", "Our DFT code, r²SCAN single point with band energies, 3 runs (6 atoms): from 12 s (135 k-points, bands at 4 k-points) to 23 s (320 k-points, bands at 36 k-points) on 4 vCPUs (AMD EPYC), summing to 56 s.", "Our DFT code, HSE06 single point with band energies, 3 runs (6 atoms, 135 k-points): from 2.1 min (bands at 5 k-points) to 2.4 min (bands at 7 k-points) on 16 vCPUs (AMD EPYC), summing to 6.8 min.", "Our DFT code, HSE06 single point (6 atoms, 135 k-points): 65 s on 16 vCPUs (AMD EPYC).", "Our DFT code, r²SCAN DFPT permittivity and Born charges with their ground state, stopped by an error (6 atoms, 48 k-points): 79 s on 16 vCPUs (AMD EPYC).", "Our DFT code, HSE06 DFPT permittivity and Born charges with their ground state (6 atoms, 48 k-points): 24 min on 16 vCPUs (AMD EPYC).", "Our DFT code, r²SCAN DFPT Γ-point phonons with their ground state (6 atoms, 48 k-points): 8.5 min on 4 vCPUs (AMD EPYC).", "pydefect, finite-size charge corrections, 16 runs: 2 to 3 s each on 4 vCPUs, summing to 42 s.", "Its runs, timed or not, include those on the perfect crystal, and the semilocal search for the defect's structures."]}}